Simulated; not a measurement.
{"molecule": "WCl4", "what": "How tungsten tetrachloride ionises, takes up an electron and breaks into ions, in the gas", "formula": "Cl4W", "about": "Each species is calculated as one molecule in vacuum, in its lowest form found. Molecules are chosen to fill series, and some have never been made.", "series": ["The ions of MCl4, in the gas", "The ions of WCl3X, in the gas", "The ions of WX4, in the gas", "The ions of WHₙCl4, in the gas", "The ions of WH₄₋ₙClₙ, in the gas", "The ions of WFₙCl4, in the gas", "The ions of WF₄₋ₙClₙ, in the gas", "The ions of WClₙ, in the gas", "The ions of WCl₄₋ₙBrₙ, in the gas", "The ions of WCl₄₋ₙ(NH2)ₙ, in the gas", "The ions of WCl₄₋ₙ(OH)ₙ, in the gas", "Ions by the loss of Cl from MCl4, in the gas", "Ions by the loss of Cl from WCl3X, in the gas", "Ions by the loss of X from WCl3X, in the gas", "Ions by the loss of X from WX4, in the gas", "Ions by the loss of Cl from WHₙCl4, in the gas", "Ions by the loss of Cl from WH₄₋ₙClₙ, in the gas", "Ions by the loss of Cl from WFₙCl4, in the gas", "Ions by the loss of Cl from WF₄₋ₙClₙ, in the gas", "Ions by the loss of Cl from WClₙ, in the gas", "Ions by the loss of Cl from WCl₄₋ₙBrₙ, in the gas"], "method": {"program": "PySCF 2.15.1, with density fitting. Our own code converges most of its orbitals, by direct minimisation, moves the atoms, and does some of its sums in a faster order.", "structures": "Relaxed in ωB97X-D3(BJ) and def2-TZVP (def2-SVP on C and H past 12 atoms), with core potentials beyond Kr, and with diffuse s and p functions for an anion. Differences of its forces gave the harmonic vibrations. Hirshfeld's charges and spins rest on spherical, spin-restricted Hartree–Fock atoms in their ground configurations, with fractional fillings.", "search": "A neutral's shapes, conformers and spins were searched with the learned potential OrbMol-v2, and then with DFT. Each ion was relaxed in its likely spins, first in def2-SVP, from the neutral's structure, from forms that the potential proposed and, with up to 8 atoms, from stretched and bent ones. It's the lowest form that any start reached, even if its bonds changed. Other isomers weren't searched for, and may lie lower.", "energies": "Differences of single points on those structures, with all electrons and scalar relativity (X2C), in x2c-TZVPPall with diffuse s, p and d functions (on H, x2c-TZVPall with a diffuse s). Each electronic state is the lowest found in ωB97X-D3(BJ), and the other methods start from it. Open shells are unrestricted, and so is a singlet where that was found to lower it. The main method is ωB97M-V, whose VV10 term is added after convergence, and B2GP-PLYP is a double hybrid. Each species has the spin that is lowest in ωB97M-V, unless all three other functionals put another lower. PBE0, and r²SCAN more so, tend to spread a hole or an extra electron too widely, which makes such ions too stable. An anion counts only if it holds its electron, in ωB97M-V and at its own structure, since the energy of one that doesn't depends on the basis.", "CCSD(T)": "On BHandHLYP's determinant of the same state, in x2c-QZVPPall with diffuse s to f functions (on H, x2c-TZVPPall with diffuse s and p). The empty orbitals are cut to the natural ones with fillings over about 10⁻⁴, and MP2 adds the rest. The valence is correlated, with the outer core of groups 1 to 12 and the filled d shell of groups 13 and 14. It isn't extrapolated to a complete basis.", "shared_terms": "Every method's value includes the same spin–orbit shift, from two-component X2C with Boettger's screening, in a split-valence basis, with 30% exact and 70% non-collinear Slater exchange, whose spin part is scaled where a transition metal's spin would otherwise change. In tests that scaling itself lowered a state by up to 0.14 eV (2% of an ionisation energy), and which states had it isn't recorded. The shift can also miss much of a degenerate level's lowering, which matters most in small radicals of heavy metals. Adiabatic values and thresholds are for 0 K, with the same unscaled zero-point energies. Vertical ones have none. An affinity is positive where the anion lies below the neutral.", "neutrals_whose_search_was_refined_in_PBE0-D3(BJ)_in_dft": ["WCl4", "WCl3"]}, "checks_against_measurements": ["On 24 measured vertical ionisation energies of transition metals' compounds (d⁰ and d¹⁰ halides and oxides, metallocenes and two carbonyls), ωB97M-V is off by a mean of 0.22 eV (2.3%), which passes the limit of 5% that was set beforehand, as do its trends. It had no case like this one, so this counts as unchecked.", "On 23 measured adiabatic ionisation energies of transition metals' compounds (small oxides, carbonyls, Cp compounds and three monofluorides), ωB97M-V is off by a mean of 0.22 eV (2.9%), which passes the limit of 5% that was set beforehand, as do its trends. It had no case like this one, so this counts as unchecked.", "On 36 measured adiabatic electron affinities of transition metals' compounds (mostly oxides and carbonyls, with only two halides), ωB97M-V is off by a mean of 0.20 eV (9.8%), which passes the limit of 12% that was set beforehand, as do its trends. It had no case like this one, so this counts as unchecked.", "On 14 measured vertical detachment energies (two thirds of them of metal halides' closed-shell anions), ωB97M-V is off by a mean of 0.13 eV (2.7%), but that is too few to judge. It gave no value for 1 more. Its mean signed error is -2.0%, and its largest is 0.22 eV. Its differences between related molecules are 17% off, and 5 of the 5 that are clearly not zero have the right sign. The other methods' mean errors are PBE0-D3(BJ) 11.1% on 14, r²SCAN-D4 15.0% on 14, B2GP-PLYP-D3(BJ) 5.4% on 14, CCSD(T) 1.2% on 14.", "On 16 measured thresholds of dissociative ionisation (of halomethanes, three hydrides and three carbonyls), ωB97M-V is off by a mean of 0.25 eV (2.1%), which passes the limit of 3% that was set beforehand, as do its trends. It had no case like this one, so this counts as unchecked.", "Vertical affinities and the other thresholds have no check of their own."], "check_of_the_search": "120 of these molecules, of up to 25 atoms, were drawn at random and calculated again from other starts, with twice the search. Of 63 main-group ones, 59 kept their ionisation energies and adiabatic affinity within 0.05 eV (about 0.5% of an ionisation energy), and in 1 a value changed by over 0.2 eV or only one search found the ion. Of 57 with a transition metal, 54 kept their ionisation energies and adiabatic affinity within 0.05 eV (about 0.5% of an ionisation energy), and in none a value changed by over 0.2 eV or only one search found the ion.", "check_in_a_second_code": "Psi4 1.11 repeated ωB97M-V's single points for 56 small molecules drawn at random, from its own first guess and with no search for the electronic state. Of 99 adiabatic ionisation energies and affinities, 88 agree within 0.02 eV (about 0.2% of an ionisation energy, or 1% of an affinity), and 9 differ by over 0.1 eV. In 8 of those Psi4's total energies are the higher, as they would be if it stopped in a higher state. The median difference is 0.3 meV. ", "doubts": ["Some of these results are doubtful; see the notes after them."], "ionisation": {"vertical_ionisation_energy": {"eV": {"ωB97M-V": 8.52, "PBE0-D3(BJ)": 8.37, "r²SCAN-D4": 8.2, "B2GP-PLYP-D3(BJ)": 8.2, "CCSD(T)": 8.32}, "agreement": "They agree on its sign, and span 0.32 eV (4% of ωB97M-V's).", "of_which_eV": {"spin–orbit": 0.03}}, "adiabatic_ionisation_energy": {"eV": {"ωB97M-V": 8.25, "PBE0-D3(BJ)": 8.09, "r²SCAN-D4": 7.96, "B2GP-PLYP-D3(BJ)": 7.98, "CCSD(T)": 8.13}, "agreement": "They agree on its sign, and span 0.29 eV (4% of ωB97M-V's).", "of_which_eV": {"zero-point": 0.02, "spin–orbit": 0.01}}, "the_ion's_relaxation_from_the_neutral's_structure_in_ωB97M-V_eV": -0.27, "the_orbital_that_is_emptied_in_ωB97M-V": {"percent_on": {"W 5d": 62, "Cl 3p": 34}, "rms_radius_Å": 1.7, "without_that_electron_it_is_a": "doublet"}}, "attachment": {"vertical_electron_affinity": {"eV": {"ωB97M-V": 1.65, "PBE0-D3(BJ)": 1.56, "r²SCAN-D4": 1.4, "B2GP-PLYP-D3(BJ)": 1.47, "CCSD(T)": 1.57}, "agreement": "They agree on its sign, and span 0.25 eV (15% of ωB97M-V's).", "of_which_eV": {"spin–orbit": 0.17}}, "adiabatic_electron_affinity": {"eV": {"ωB97M-V": 2.3, "PBE0-D3(BJ)": 2.12, "r²SCAN-D4": 1.97, "B2GP-PLYP-D3(BJ)": 2.1, "CCSD(T)": 2.26}, "agreement": "They agree on its sign, and span 0.33 eV (14% of ωB97M-V's).", "of_which_eV": {"zero-point": 0.02, "spin–orbit": 0.0}}, "anion's_vertical_detachment_energy": {"eV": {"ωB97M-V": 2.93, "PBE0-D3(BJ)": 2.8, "r²SCAN-D4": 2.6, "B2GP-PLYP-D3(BJ)": 2.74, "CCSD(T)": 2.85}, "agreement": "They agree on its sign, and span 0.33 eV (11% of ωB97M-V's).", "of_which_eV": {"spin–orbit": -0.02}}, "the_ion's_relaxation_from_the_neutral's_structure_in_ωB97M-V_eV": -0.8, "the_extra_electron's_orbital_in_the_relaxed_anion_in_ωB97M-V": {"percent_on": {"W 5d": 71, "Cl 3p": 24}, "rms_radius_Å": 1.7, "without_that_electron_it_is_a": "triplet"}}, "breaking": {"a_threshold_is": "The least energy that an electron has to bring, for two parts at rest in their lowest forms. An ion can appear later than that, since no barrier or rate of breaking is calculated, and attachment happens only at the molecule's resonances, which aren't calculated either. A negative threshold means that the step gives out energy. To break a bond into neutrals or an ion pair, an electron usually has to excite the molecule first, which can take several eV more than the energy given. Only the breaks that are listed were calculated, and another, such as one within a ligand or the loss of H2 or HX, may need less.", "breaks": [{"parts": [{"species": "WCl3", "name": "tungsten trichloride", "spins": {"WCl3": "quartet", "WCl3⁺": "triplet", "WCl3⁻": "quintet"}, "in_ωB97M-V_eV": {"adiabatic ionisation energy": 8.31, "adiabatic electron affinity": 1.84}}, {"species": "Cl", "name": "chlorine atom", "spins": {"Cl": "doublet", "Cl⁺": "triplet", "Cl⁻": "singlet"}, "in_ωB97M-V_eV": {"adiabatic ionisation energy": 12.99, "adiabatic electron affinity": 3.59}}], "thresholds": [{"bond dissociation energy at 0 K": "WCl4 → WCl3 + Cl", "eV": {"ωB97M-V": 3.8, "PBE0-D3(BJ)": 3.84, "r²SCAN-D4": 4.02, "B2GP-PLYP-D3(BJ)": 3.91, "CCSD(T)": 3.74}, "agreement": "They agree on its sign, and span 0.28 eV (7% of ωB97M-V's).", "of_which_eV": {"zero-point": -0.04, "spin–orbit": 0.0}}, {"dissociative ionisation": "e⁻ + WCl4 → WCl3⁺ + Cl + 2 e⁻", "eV": {"ωB97M-V": 12.11, "PBE0-D3(BJ)": 12.07, "r²SCAN-D4": 12.09, "B2GP-PLYP-D3(BJ)": 12.05, "CCSD(T)": 11.99}, "agreement": "They agree on its sign, and span 0.12 eV (1% of ωB97M-V's).", "of_which_eV": {"zero-point": -0.03, "spin–orbit": -0.11}, "dissociation_energy_of_WCl4⁺_into_these_in_ωB97M-V_eV": 3.86}, {"dissociative ionisation": "e⁻ + WCl4 → WCl3 + Cl⁺ + 2 e⁻", "eV": {"ωB97M-V": 16.79, "PBE0-D3(BJ)": 16.82, "r²SCAN-D4": 17.05, "B2GP-PLYP-D3(BJ)": 16.8, "CCSD(T)": 16.64}, "agreement": "They agree on its sign, and span 0.41 eV (2% of ωB97M-V's).", "of_which_eV": {"zero-point": -0.04, "spin–orbit": 0.02}, "dissociation_energy_of_WCl4⁺_into_these_in_ωB97M-V_eV": 8.53}, {"dissociative attachment": "e⁻ + WCl4 → WCl3⁻ + Cl", "eV": {"ωB97M-V": 1.96, "PBE0-D3(BJ)": 2.06, "r²SCAN-D4": 2.29, "B2GP-PLYP-D3(BJ)": 2.17, "CCSD(T)": 1.88}, "agreement": "They agree on its sign, and span 0.41 eV (21% of ωB97M-V's).", "of_which_eV": {"zero-point": -0.06, "spin–orbit": 0.0}, "dissociation_energy_of_WCl4⁻_into_these_in_ωB97M-V_eV": 4.25}, {"dissociative attachment": "e⁻ + WCl4 → WCl3 + Cl⁻", "eV": {"ωB97M-V": 0.21, "PBE0-D3(BJ)": 0.32, "r²SCAN-D4": 0.45, "B2GP-PLYP-D3(BJ)": 0.4, "CCSD(T)": 0.21}, "agreement": "They agree on its sign, and span 0.24 eV (114% of ωB97M-V's).", "of_which_eV": {"zero-point": -0.04, "spin–orbit": 0.04}, "dissociation_energy_of_WCl4⁻_into_these_in_ωB97M-V_eV": 2.51}, {"ion pair": "e⁻ + WCl4 → WCl3⁺ + Cl⁻ + e⁻", "eV": {"ωB97M-V": 8.52, "PBE0-D3(BJ)": 8.55, "r²SCAN-D4": 8.52, "B2GP-PLYP-D3(BJ)": 8.54, "CCSD(T)": 8.47}, "agreement": "They agree on its sign, and span 0.08 eV (1% of ωB97M-V's).", "of_which_eV": {"zero-point": -0.03, "spin–orbit": -0.07}}]}], "notes": ["In ωB97M-V the lowest dissociative ionisation here is e⁻ + WCl4 → WCl3⁺ + Cl + 2 e⁻, at 12.11 eV. It's the lowest in the other methods too.", "In ωB97M-V the lowest dissociative attachment here is e⁻ + WCl4 → WCl3 + Cl⁻, at 0.21 eV. It's the lowest in the other methods too."]}, "structures": [{"species": "WCl4", "spin": "triplet", "⟨S²⟩_in_ωB97M-V": 2.01, "spins_relaxed": ["singlet", "triplet"], "electronic_energies_of_other_low_spins_over_this_one_eV": {"singlet": {"ωB97M-V": 0.31, "PBE0-D3(BJ)": 0.33, "r²SCAN-D4": 0.37, "B2GP-PLYP-D3(BJ)": 0.33, "note": "This is a mixture of spins (⟨S²⟩ is 1.00 in ωB97M-V), so the pure singlet's gap may differ much. It's probably about twice as large."}}, "in_ωB97X-D3(BJ)": {"parts": [{"part": "W", "count": 1, "Hirshfeld_charge_e": 0.48, "Hirshfeld_spin": 1.49}, {"part": "Cl", "count": 4, "distances_Å": {"W–Cl": 2.244}, "Hirshfeld_charge_e": -0.12, "Hirshfeld_spin": 0.13}], "angles_degrees": {"Cl–W–Cl": [109, 110]}, "zero_point_energy_eV": 0.131, "harmonic_wavenumbers_cm⁻¹": "82 82 88 89 90 417 423 423 423", "atoms_Å": "W 0.000 0.000 0.000; Cl 0.535 -2.176 0.119; Cl 0.093 0.675 -2.138; Cl 1.451 1.196 1.225; Cl -2.077 0.304 0.793"}}, {"species": "WCl4⁺", "spin": "doublet", "⟨S²⟩_in_ωB97M-V": 0.75, "spins_relaxed": ["doublet", "quartet"], "starts_relaxed": {"by the learned potential": 24, "by DFT": 9}, "in_ωB97X-D3(BJ)": {"parts": [{"part": "W", "count": 1, "Hirshfeld_charge_e": 0.66, "Hirshfeld_spin": 0.71}, {"part": "Cl", "count": 4, "distances_Å": {"W–Cl": 2.176}, "Hirshfeld_charge_e": 0.08, "Hirshfeld_spin": 0.07}], "angles_degrees": {"Cl–W–Cl": [107, 115]}, "zero_point_energy_eV": 0.154, "harmonic_wavenumbers_cm⁻¹": "92 102 112 126 127 472 475 491 491", "atoms_Å": "W 0.000 0.000 0.000; Cl 1.206 -0.611 -1.705; Cl 0.928 1.453 1.328; Cl -0.351 -1.791 1.185; Cl -1.783 0.950 -0.809"}}, {"species": "WCl4⁻", "spin": "quartet", "⟨S²⟩_in_ωB97M-V": 3.76, "spins_relaxed": ["doublet", "quartet"], "electronic_energies_of_other_low_spins_over_this_one_eV": {"doublet": {"ωB97M-V": 0.26, "PBE0-D3(BJ)": 0.33, "r²SCAN-D4": 0.24, "B2GP-PLYP-D3(BJ)": 0.27, "note": "This is a mixture of spins (⟨S²⟩ is 1.08 in ωB97M-V), so the pure doublet's gap may differ much."}}, "starts_relaxed": {"by the learned potential": 40, "by DFT": 18}, "in_ωB97X-D3(BJ)": {"parts": [{"part": "W", "count": 1, "Hirshfeld_charge_e": 0.25, "Hirshfeld_spin": 2.44}, {"part": "Cl", "count": 4, "distances_Å": {"W–Cl": 2.343}, "Hirshfeld_charge_e": -0.31, "Hirshfeld_spin": 0.14}], "angles_degrees": {"Cl–W–Cl": [90, 119, 121, 122]}, "zero_point_energy_eV": 0.11, "harmonic_wavenumbers_cm⁻¹": "24 62 64 126 144 325 326 345 354", "atoms_Å": "W 0.000 0.000 0.000; Cl 0.593 -2.235 -0.380; Cl 0.223 0.443 -2.290; Cl 1.175 1.337 1.524; Cl -1.996 0.454 1.140"}}], "notes_on_the_results": {"doubts": ["The singlet of WCl3⁺ lies too close to its triplet to be sure of its spin."]}, "run_times": ["ωB97X-D3(BJ) relaxations of a neutral species, with its vibrations, and its single points in four functionals and with spin–orbit coupling, and its ions at that structure, its Hartree–Fock orbitals and its dipole in small fields, in PySCF (5 atoms): 1,146 s on 8 vCPUs (AMD EPYC).", "CCSD(T) in a quadruple-zeta basis, in PySCF, 12 runs (4 to 5 atoms): 373 to 6,142 s each on 16 vCPUs (AMD EPYC, Intel Xeon).", "search over the ions' shapes, conformers and spins, with the learned potential OrbMol-v2, 2 runs (4 to 5 atoms): 22 to 28 s each on 4 vCPUs (AMD EPYC).", "ωB97X-D3(BJ) relaxations of a cation, with its vibrations, and its single points in four functionals and with spin–orbit coupling, in PySCF (5 atoms): 579 s on 8 vCPUs (AMD EPYC).", "ωB97X-D3(BJ) relaxations of an anion, with its vibrations, and its single points in four functionals and with spin–orbit coupling, in PySCF (5 atoms): 1,627 s on 8 vCPUs (AMD EPYC).", "ωB97X-D3(BJ) relaxations of a neutral species, with its vibrations, and its single points in four functionals and with spin–orbit coupling, and its ions at that structure, its Hartree–Fock orbitals and its dipole in small fields, in PySCF, 2 runs (1 to 4 atoms): 20 to 1,191 s each on 4 vCPUs (AMD EPYC).", "ωB97X-D3(BJ) relaxations of a cation, with its vibrations, and its single points in four functionals and with spin–orbit coupling, in PySCF, 2 runs (1 to 4 atoms): 14 to 1,649 s each on 4 vCPUs (AMD EPYC, Intel Xeon).", "ωB97X-D3(BJ) relaxations of an anion, with its vibrations, and its single points in four functionals and with spin–orbit coupling, in PySCF, 2 runs (1 to 4 atoms): 13 to 2,433 s each on 4 vCPUs (AMD EPYC, Intel Xeon).", "CCSD(T) in a quadruple-zeta basis, in PySCF, 3 runs (1 atoms): 6 to 10 s each on 4 vCPUs (AMD EPYC)."]}